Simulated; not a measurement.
{"formula": "La2FeGa2Ge4", "space_group": "I4/mmm", "property": "electric field gradients and quadrupole couplings", "method": {"name": "r²SCAN", "program": "dft", "known_error": "In our tests on 74 crystals, none a known magnet or with a U, 83 quadrupole couplings lay typically 10% from the measured ones, but small ones can be far off, and in four salts with nearly degenerate d orbitals Fe's Mössbauer splittings were mostly 1.6 to 3 times too large."}, "notes": ["The gradients are for atoms at rest. Vzz is the tensor's principal value of largest size. A coupling is the size of eQVzz/h, for the isotope's tabulated quadrupole moment Q (Stone, IAEA, INDC(NDS)-0833, 2021).", "The gradients are those of the magnetic state, whose order, uneven filling of the orbitals or slight distortion can give a site a gradient or an asymmetry that the structure's symmetry forbids. Where it makes a site's atoms differ, the largest is given. An NQR line leaves out the hyperfine field of that order, which would split it.", "The remaining notes are on the crystal's structure and ground state.", "r²SCAN puts the magnetic metals Cr, Fe and Co too low in energy beside many of their compounds, so one that has been made can seem unstable, most of all where that element is among its competing phases.", "r²SCAN can give a metal moments that are too large, or that the real one lacks, and can choose the wrong order."], "caution": "Some of these results are doubtful; see the notes after them.", "values": {"sites": {"La": {"Vzz_1e21_V_per_m2": -0.55, "asymmetry": 0.28, "isotope": "139La", "quadrupole_coupling_size_MHz": 2.73, "highest_NQR_line_MHz": 0.581}, "Fe": {"Vzz_1e21_V_per_m2": 2.9, "asymmetry": 0.25}, "Ga": {"Vzz_1e21_V_per_m2": -1.71, "asymmetry": 0.21, "Vzz_axis": "along c (towards a neighbouring Fe)", "isotope": "69Ga", "quadrupole_coupling_size_MHz": 7.08, "highest_NQR_line_MHz": 3.57}, "Ge": {"Vzz_1e21_V_per_m2": -4.16, "asymmetry": 0.16, "isotope": "73Ge", "quadrupole_coupling_size_MHz": 19.7, "highest_NQR_line_MHz": 3.28}}}, "structure": {"cell": {"a": 6.361, "c": 8.967}, "sites": [["La", "4d", 0, 0.5, 0.25], ["Fe", "2a", 0, 0, 0], ["Ga", "4e", 0, 0, 0.2862], ["Ge", "8h", 0.284, 0.284, 0]], "relaxed_in": "r²SCAN", "starting_structure": "a calculated one from the Alexandria database"}, "ground_state": {"method": "r²SCAN", "program": "dft", "energy_above_hull_meV_per_atom": 111, "magnetic_order": "antiferromagnetic"}, "notes_on_the_results": {"notes": ["By Löwdin's projections, Ga's p orbital along the axis of Vzz holds 0.73 electrons, and the two across it 0.67 each on average. These counts move charge from anions to cations, so they compare only between sites with like neighbours, and to about 0.03 electron. In our tests an imbalance of under 0.2 electron followed the gradient poorly.", "At La, Fe and Ge, a coarser mesh of k-points may change the gradient by up to a quarter, or by 0.04 × 10²¹ V/m² where it is small.", "The remaining notes are on the crystal's structure and ground state.", "In its magnetic order, a distortion strains the crystal by up to 0.3%, which is averaged out in the structure that is given."]}, "run_times": {"this_property": ["r²SCAN single point with electric field gradients, 2 runs (18 atoms, spin-polarised): 47 s (500 k-points) and 48 s (256 k-points) on 16 vCPUs.", "r²SCAN single point (18 atoms, 256 k-points, spin-polarised): 44 s on 16 vCPUs (AMD EPYC).", "Together these used 37 vCPU-minutes."]}}